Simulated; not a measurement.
{"formula": "Ba2YAlSe5", "space_group": "P-1", "property": "relaxed structure and formation energy", "method": {"name": "r²SCAN+rVV10", "program": "dft", "known_error": "On compounds with a large volume per atom in our tests, it missed measured formation enthalpies by 0.06 eV per atom and volumes by 1.7% on average. Its competing phases and elements may have used any of our builds. Put on one zero, their energies agreed within 0.13 meV per atom in nine of ten, but about one magnetic run in fifty ended in another state."}, "notes": ["A learned potential took the relaxation's first steps, and DFT finished it. No distortion of lower symmetry was looked for, except any that an order of spins or orbitals brings, so the crystal may be unstable against one.", "The hull is built from a list of measured and predicted phases of these elements, in the same method. Most of those were relaxed by a learned potential and then loosely by DFT, which in a few left the potential's cell as it was.", "In our tests the cohesive energies of 22 transition metals missed by 0.4 eV per atom on average, and a compound carries its elements' errors in proportion.", "A label such as Ba1 counts that element's sites, in the structure's order.", "The formation energy is relative to bcc Ba, hcp Y (ferromagnetic in r²SCAN+rVV10, unlike the real metal; the moments lower that metal by about 40 meV per Y atom), fcc Al and trigonal Se.", "Our list of phases has no other structure of this formula, so none was compared.", "The gap in r²SCAN+rVV10 is typically 20 to 30% too narrow, by our tests."], "structure": {"cell": {"a": 7.293, "b": 8.683, "c": 9.424, "alpha": 103.57, "beta": 102.9, "gamma": 107.46}, "sites": [["Ba", "2i", 0.1308, 0.4759, 0.2893], ["Ba", "2i", 0.1627, 0.991, 0.2951], ["Y", "2i", 0.4977, 0.2295, 0.998], ["Al", "2i", 0.3044, 0.3717, 0.6899], ["Se", "2i", 0.008, 0.7582, 0.5057], ["Se", "2i", 0.2037, 0.9108, 0.9453], ["Se", "2i", 0.2117, 0.4076, 0.9252], ["Se", "2i", 0.4815, 0.6499, 0.6876], ["Se", "2i", 0.488, 0.1866, 0.6852]], "relaxed_in": "r²SCAN+rVV10", "before_relaxation": {"source": "a guess, made by putting other elements into another crystal's structure, and relaxing or resizing it with learned potentials", "space_group": "P-1", "cell": {"a": 7.376, "b": 8.722, "c": 9.489, "alpha": 103.53, "beta": 102.75, "gamma": 107.4}, "sites": [["Ba", "2i", 0.1285, 0.4736, 0.2855], ["Ba", "2i", 0.1655, 0.9909, 0.2963], ["Y", "2i", 0.4964, 0.2285, 0.9977], ["Al", "2i", 0.3073, 0.373, 0.6906], ["Se", "2i", 0.0016, 0.7552, 0.5036], ["Se", "2i", 0.2068, 0.9118, 0.9476], ["Se", "2i", 0.215, 0.4074, 0.9243], ["Se", "2i", 0.4845, 0.65, 0.6895], ["Se", "2i", 0.4914, 0.1899, 0.6862]]}}, "values": {"formation_energy_eV_per_atom": -2.042, "energy_above_hull_meV_per_atom": 0, "cohesive_energy_eV_per_atom": 4.94, "band_gap_eV": 2.07, "gap_is_direct": false, "least_direct_gap_eV": 2.32, "density_g_per_cm3": 4.97, "volume_Å3_per_atom": 29.16, "magnetic_order": "none", "dimensions_of_bonding": 3, "is_polar": false, "nearest_neighbours_Å": {"Al–Se": 2.34, "Y–Se": 2.8, "Ba–Se": 3.22}, "neighbours": {"Ba1 and Ba2": "8 Se at 3.22 to 3.69 Å [more Se from 4.34 Å]", "Y": "6 Se at 2.80 to 3.03 Å [YSe₆ octahedron, angles 78 to 97°]", "Al": "4 Se (1 at 2.34, 2 at 2.38 and 1 at 2.44 Å) [AlSe₄ tetrahedron, angles 104 to 116°]", "Se1": "1 Al at 2.34 Å and 4 Ba at 3.22 to 3.29 Å", "Se2": "2 Y at 2.80 and 2.81 Å (91° apart) and 3 Ba (1 at 3.31, 1 at 3.36 and 1 at 3.54 Å)", "Se3": "1 Al at 2.44 Å, 2 Y at 3.00 and 3.03 Å and 3 Ba (1 at 3.40, 1 at 3.49 and 1 at 3.55 Å)", "Se4 and Se5": "1 Al at 2.38 Å, 1 Y at 2.85 to 2.86 Å and 3 Ba at 3.30 to 3.69 Å"}, "shortest_distances_of_other_pairs_Å": {"Y–Al": 3.58, "Ba–Al": 3.81}, "lowest_mixture_of_other_formulas": [{"formula": "Ba5Al2Se8", "space_group": "Cmce", "share_of_atoms": 0.417, "formation_energy_eV_per_atom": -2.004, "structure_is_by_analogy": true}, {"formula": "BaY2Se4", "space_group": "Pnma", "share_of_atoms": 0.389, "formation_energy_eV_per_atom": -2.323, "structure_is_from": "the Materials Project"}, {"formula": "BaAl2Se4", "space_group": "Cccm", "share_of_atoms": 0.194, "formation_energy_eV_per_atom": -1.517, "structure_is_from": "the Materials Project"}], "energy_above_that_mixture_meV_per_atom": -8}, "notes_on_the_results": {"notes": ["Through its 8 Se, Ba1 shares faces with 2 Ba, edges with 5 Ba, 3 Y and 3 Al, and corners with 2 Ba, 3 Y and 1 Al. Through its 8 Se, Ba2 shares faces with 2 Ba, edges with 5 Ba, 3 Y and 2 Al, and corners with 2 Ba, 3 Y and 2 Al. Through its 6 Se, Y shares edges with 6 Ba, 2 Y and 2 Al, and corners with 6 Ba. Through its 4 Se, Al shares edges with 5 Ba and 2 Y, and corners with 3 Ba.", "The relaxed crystal is itself among the listed phases, one built by analogy with a form of Ba₂YGaSe₅.", "No moments survive from a start with parallel spins.", "The band gap is indirect, from Γ to the zone-boundary point k = (0.5, 0, −0.5). The least direct gap lies at a point near k = (−0.49, 0.02, 0.39). Here k is in the reciprocal axes of the conventional cell."]}, "run_times": {"relaxation_and_ground_state": ["The learned potential PET-MAD, first guess at the structure, which DFT may not use (18 atoms): 15 s on 4 vCPUs (AMD EPYC).", "r²SCAN+rVV10 single point, 2 runs (18 atoms): 12 s (18 k-points, spin-polarised) and 14 s (80 k-points) on 16 vCPUs (AMD EPYC).", "r²SCAN+rVV10 relaxation (18 atoms, 18 k-points, 5 steps): 14 s on 16 vCPUs (AMD EPYC).", "r²SCAN+rVV10 single point with band energies, 3 runs (18 atoms, 24 k-points): from 10 s (bands at 14 k-points) to 23 s (bands at 93 k-points) on 16 vCPUs (AMD EPYC), summing to 48 s.", "Together these used 24 vCPU-minutes."]}}